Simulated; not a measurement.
{"formula": "Y3Ag2Al3", "space_group": "Cmcm", "property": "plasma frequency and Fermi velocity", "method": {"name": "r²SCAN", "program": "The DFT code and BoltzTraP2 26.3.1", "known_error": "In our tests on 28 metals, its plasma frequencies missed the measured ones by 13% in the median and were mostly too high, most of all in the magnets Fe and FeSn, at 1.7 and 2.6 times the measured."}, "notes": ["BoltzTraP2 interpolated the bands from 303 irreducible k-points. The sums over the Fermi surface are at 300 K, without spin–orbit coupling. The plasma frequency is Drude's, unscreened. All electrons are taken to have one mean free path λ, which isn't calculated. Correlations that make electrons heavier are left out."], "values": {"plasma_frequency_eV": 2.89, "rms_fermi_velocity_1e5_m_per_s": 3.56, "resistivity_times_mean_free_path_1e-16_ohm_m2": 22.6, "lowest_plasma_frequency_eV": 2.14, "highest_plasma_frequency_eV": 3.6, "resistivity_times_mean_free_path_along_best_axis_1e-16_ohm_m2": 14.8, "resistivity_times_mean_free_path_along_worst_axis_1e-16_ohm_m2": 43.9}, "structure": {"cell": {"a": 4.498, "b": 10.734, "c": 14.863}, "sites": [["Y", "4c", 0, 0.1375, 0.25], ["Y", "8f", 0, 0.4115, 0.11], ["Ag", "8f", 0, 0.2953, 0.5993], ["Al", "4c", 0, 0.8454, 0.25], ["Al", "8f", 0, 0.1127, 0.038]], "relaxed_in": "r²SCAN", "starting_structure": "a calculated one from the Alexandria database"}, "ground_state": {"method": "r²SCAN", "program": "dft", "energy_above_hull_meV_per_atom": 25, "magnetic_order": "none"}, "notes_on_the_results": {"notes": ["The plasma frequency is 3.60 eV along a, 2.75 along b and 2.14 along c, with a root mean square of 2.89. On their own k-mesh, these sums have 0.57 states per eV and atom at the Fermi level.", "The resistivity times λ is 14.8 × 10⁻¹⁶ Ω m² along a, 23.5 along b and 43.9 along c, with a harmonic mean of 22.6."]}, "run_times": {"this_property": ["r²SCAN single point with band energies, 5 runs (16 atoms, 180 k-points): from 12 s (bands at 60 k-points) to 46 s (bands at 320 k-points) on 16 vCPUs (AMD EPYC), summing to 2.3 min.", "BoltzTraP2, band interpolation and Boltzmann transport, 3 runs (16 atoms, 10 bands): from 3 s (60 irreducible k-points) to 4 s (303 irreducible k-points) on 4 vCPUs (AMD EPYC), summing to 11 s.", "Together these used 38 vCPU-minutes."]}}